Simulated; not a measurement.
{"formula": "AuSe", "space_group": "C2/m", "property": "effective masses", "method": {"name": "HSE06 with spin–orbit coupling and without phonons, as the bare bands' conductivity masses, averaged over each edge's carriers at 300 K", "program": "dft"}, "notes": ["Coordinates of k are in the reciprocal axes of the conventional cell."], "caution": "Some of these results are doubtful; see the notes after them.", "values": {"electron_mass_mₑ": 0.21, "electron_mass_in_the_lightest_direction_mₑ": 0.13, "electron_mass_in_the_heaviest_direction_mₑ": 2.2, "electron_density_of_states_mass_mₑ": 0.62, "effective_density_of_conduction_states_at_300_K_per_cm3": 1.2e+19, "hole_mass_mₑ": 0.34, "hole_mass_in_the_lightest_direction_mₑ": 0.22, "hole_mass_in_the_heaviest_direction_mₑ": 1.0, "hole_density_of_states_mass_mₑ": 0.65, "effective_density_of_valence_states_at_300_K_per_cm3": 1.3e+19}, "structure": {"cell": {"a": 8.333, "b": 3.685, "c": 6.344, "beta": 105.82}, "sites": [["Au", "2a", 0, 0, 0], ["Au", "2d", 0, 0.5, 0.5], ["Se", "4i", 0.1594, 0, 0.7312]], "relaxed_in": "r²SCAN+rVV10", "starting_structure": "a measured one from the Crystallography Open Database"}, "ground_state": {"method": "r²SCAN+rVV10", "program": "dft", "energy_above_hull_meV_per_atom": 0, "magnetic_order": "none"}, "notes_on_the_results": {"notes": ["Electrons at 300 K, from the DFT code's levels in HSE06, with spin–orbit coupling. The sums are on a k-mesh of 297,024 points, which is filled where there are carriers. HSE06's levels were found at 1,904 distinct points, and give a gap of 0.15 eV. The electrons lie in four valleys near k = (0.99, 0.29, 0.01).", "Over all their valleys, the conductivity mass is 0.13 mₑ at 28° from the normal to the ab plane, 0.16 along b and 2.16 at 28° from a, with a harmonic mean of 0.21. Within the layers the mass runs from 0.16 mₑ along b to 0.24 along c, with a harmonic mean of 0.19. The density-of-states mass is 0.62 mₑ, and so the complexity factor is 5.3, which is that mass over the conductivity mass's harmonic mean in all three directions, both unrounded, to the power 3/2. Among the calculated states within 0.1 eV of the edge, the next band lies at least 3.42 eV higher at the same wavevector.", "These values aren't quite converged: between two k-meshes the masses differ by up to 7%, and the complexity factors by up to 0%.", "Holes at 300 K, from the DFT code's levels in HSE06, with spin–orbit coupling. The sums are on a k-mesh of 45,360 points, which is filled where there are carriers. HSE06's levels were found at 825 distinct points, and give a gap of 0.15 eV. Of the holes, 95% lie in two valleys near k = (0.78, 0, −0.33) and 5% in one valley at the zone-boundary point k = (0, 0, 0.5), 0.10 eV further from the gap.", "Over all their valleys, the conductivity mass is 0.22 mₑ at 30° from the normal to the ab plane, 0.32 along b and 1.02 at 30° from a, with a harmonic mean of 0.34. Within the layers the mass runs from 0.32 mₑ along b to 0.36 along c, with a harmonic mean of 0.34. The density-of-states mass is 0.65 mₑ, and so the complexity factor is 2.6, which is that mass over the conductivity mass's harmonic mean in all three directions, both unrounded, to the power 3/2. Among the calculated states within 0.1 eV of the edge and the valleys within 0.2 eV, the next band lies at least 0.91 eV lower at the same wavevector.", "HSE06 can misplace one valley against another by 0.1 eV. The assured values, the least that are left with any one moved that far, though none beyond 0.2 eV is moved towards the edge, are 0.63 mₑ for the density-of-states mass and 2.6 for the complexity factor. With such a move either way, of the farther valleys too, or with none, the conductivity mass is estimated at 0.21 to 0.33 mₑ in whichever direction is then lightest, and 1.02 to 1.07 in the heaviest.", "The remaining notes are on the crystal's structure and ground state.", "The ground state's bands, in r²SCAN+rVV10, touch or overlap only slightly, and that functional can close a real gap."], "on_the_method": {"known_error": "We have no test on so narrow a gap, and in our tests on 15 crystals without moments and with gaps over 1 eV, HSE06's electron masses were typically 10% from the measured ones, while holes' are less sure."}}, "run_times": {"this_property": ["HSE06 single point with band energies (4 atoms, 192 k-points, bands at 5 k-points): 85 s on 16 vCPUs (AMD EPYC).", "r²SCAN single point with band energies, 2 runs (4 atoms, 81 k-points, bands at 110 k-points): 5 to 9 s each on 4 vCPUs.", "HSE06+SOC single point with band energies, 118 runs (4 atoms, 100 k-points): from 82 s (bands at 4 k-points) to 24 min (bands at 26 k-points) on 16 vCPUs, summing to 15 h.", "Together these used 244 vCPU-hours."]}}